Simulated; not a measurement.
{"formula": "CsLaP4O12", "space_group": "P2_1", "property": "the gap in a hybrid whose exact exchange follows the crystal's screening at every distance", "method": {"name": "a range-separated dielectric-dependent hybrid, starting from the crystal as relaxed in r²SCAN", "program": "dft", "run_in": "DD-RSH-CAM with spin–orbit coupling", "in_general": "DD-RSH-CAM (Chen et al., 2018, Phys. Rev. Materials 2, 073803) has full exact exchange at short range, and at long range a share 1/ε∞, by r²SCAN. Elements beyond Ni bring spin–orbit coupling, except beside some lanthanides. Zero-point motion is omitted. On 37 semiconductors without O or Cu, at measured cells, its mean error was 0.16 eV, and plain HSE06's 0.22. Many oxides' gaps are 0.5 to 1 eV too wide. The DFT code gives the permittivity, the screening and the levels. Our own scripts fit the range, and find the band edges, taking levels between the k-mesh's points from a like hybrid of shorter range.", "caveats": ["DD-RSH-CAM tends to overestimate gaps over 10 eV. In our tests four that it put at 13.7 to 23.7 eV were 0.6 to 2.1 eV too wide, with zero-point motion allowed for."]}, "notes": ["The DFT code calculated the crystal as relaxed in r²SCAN, with no atom moved, and made its orbitals self-consistent in the dielectric-dependent hybrid DD-RSH-CAM. Here its share of exact exchange falls from 100% at short range to 41.2% at long range, and the rest is PBE's. The share is half way down when two electrons are 0.36 Å apart.", "DD-RSH-CAM tends to overestimate gaps over 10 eV. In our tests four that it put at 13.7 to 23.7 eV were 0.6 to 2.1 eV too wide, with zero-point motion allowed for."], "structure": {"cell": {"a": 7.262, "b": 9.34, "c": 8.883, "beta": 99.41}, "sites": [["Cs", "2a", 0.173, 0.0025, 0.1777], ["La", "2a", 0.2968, 0.837, 0.6973], ["P", "2a", 0.1479, 0.4621, 0.5441], ["P", "2a", 0.1956, 0.41, 0.2278], ["P", "2a", 0.4158, 0.6111, 0.072], ["P", "2a", 0.4392, 0.2299, 0.6267], ["O", "2a", 0.0038, 0.8674, 0.8161], ["O", "2a", 0.0355, 0.8883, 0.4897], ["O", "2a", 0.1591, 0.5979, 0.6316], ["O", "2a", 0.2281, 0.4917, 0.3893], ["O", "2a", 0.2291, 0.5382, 0.1157], ["O", "2a", 0.2926, 0.3546, 0.6406], ["O", "2a", 0.3445, 0.2999, 0.2312], ["O", "2a", 0.3458, 0.0893, 0.5931], ["O", "2a", 0.3557, 0.6826, 0.924], ["O", "2a", 0.424, 0.783, 0.4676], ["O", "2a", 0.427, 0.0068, 0.9102], ["O", "2a", 0.4559, 0.7346, 0.1984]], "relaxed_in": "r²SCAN", "starting_structure": "a measured one from the Crystallography Open Database"}, "values": {"band_gap_by_DD-RSH-CAM_in_eV": 10.14, "excess_of_the_least_direct_gap_over_the_band_gap_by_DD-RSH-CAM_in_eV": 0.01, "electronic_permittivity_by_r²SCAN": 2.43, "inverse_range_of_the_screening_in_Å⁻¹": 1.32}, "notes_on_the_results": {"notes": ["The share at long range is the inverse of the electronic permittivity, which by perturbation theory in r²SCAN is 2.43, the mean of the principal values 2.42, 2.42 and 2.44.", "The inverse range, μ = 1.32 Å⁻¹, is fitted to the screening, as calculated at 1356 wavevectors in the random-phase approximation on r²SCAN's bands.", "Band gap in DD-RSH-CAM, with spin–orbit coupling: 10.14 eV, indirect, from a point near k = (0.2, 0.25, 0.3) to Γ. The least direct gap is 10.16 eV, at Γ. Without the coupling the band gap is 10.15 eV. Here k is in the reciprocal axes of the conventional cell."]}, "run_times": {"this_calculation": ["r²SCAN DFPT permittivity and Born charges with their ground state (36 atoms, 16 k-points, further k-points of its own for the field's response): 17 s on 16 vCPUs (AMD EPYC).", "RPA@r²SCAN dielectric matrix at one q-point with its ground state (36 atoms, 2 k-points, 2,480 empty bands, 100 eV screening cutoff): 2.2 min on 16 vCPUs (AMD EPYC).", "DD-RSH-CAM single point (36 atoms, 12 k-points): 2.9 min on 16 vCPUs (AMD EPYC).", "DD-RSH-CAM's screened stand-in single point with band energies (36 atoms, 12 k-points, bands at 9 k-points): 14 min on 16 vCPUs (Intel Xeon).", "r²SCAN+SOC single point with band energies (36 atoms, 12 k-points, with a search for the band edges over many further k-points): 64 s on 16 vCPUs (Intel Xeon).", "DD-RSH-CAM+SOC single point (36 atoms, 12 k-points): 15 min on 32 vCPUs (AMD EPYC).", "DD-RSH-CAM's screened stand-in+SOC single point with band energies (36 atoms, 12 k-points, bands at 3 k-points): 3.8 h on 8 vCPUs (Intel Xeon).", "Together these used 44 vCPU-hours."]}}